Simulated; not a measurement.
{"formula": "KBaSiO3(OH)", "space_group": "P2_1", "property": "refractive index and optical absorption", "method": {"name": "r²SCAN by independent particles, moved to HSE06's gap, without excitons, local fields, phonons or spin–orbit coupling", "program": "dft", "known_error": "In our tests on 54 crystals with direct gaps over 1.2 eV, it missed the refractive index measured below the gap by 3% on average, while Abbe numbers were about a quarter too high, and absorption near the edge was often only half the measured."}, "notes": ["The remaining notes are on the crystal's structure and ground state.", "The gap in r²SCAN is typically 20 to 30% too narrow, by our tests."], "values": {"refractive_index_at_long_wavelengths": 1.62, "electronic_permittivity": 2.63, "refractive_index_at_589_nm": 1.64, "refractive_index_at_589_nm_by_polarisation": {"perpendicular to the bc plane": 1.63, "along b": 1.64, "along c": 1.64}, "birefringence_at_long_wavelengths": 0.017, "birefringence_at_589_nm": 0.017, "abbe_number": 61, "onset_of_direct_absorption_at_1_per_μm_eV": 6.51, "onset_above_band_gap_eV": 0.82, "onset_of_direct_absorption_at_10_per_μm_eV": 7.21, "direct_absorption_at_589_nm_per_μm": 0, "efficiency_of_an_ideal_solar_cell_0.5_μm_thick_by_direct_absorption_percent": 0.0}, "structure": {"cell": {"a": 5.805, "b": 8.069, "c": 5.948, "beta": 118.6}, "sites": [["K", "2a", 0.1281, 0, 0.3014], ["Ba", "2a", 0.4811, 0.2534, 0.9989], ["H", "2a", 0.0129, 0.2836, 0.4459], ["Si", "2a", 0.2056, 0.5181, 0.3789], ["O", "2a", 0.009, 0.6746, 0.3283], ["O", "2a", 0.0143, 0.3436, 0.2988], ["O", "2a", 0.3436, 0.5171, 0.1989], ["O", "2a", 0.4109, 0.5007, 0.6821]], "relaxed_in": "r²SCAN", "starting_structure": "a calculated one from the Materials Project"}, "ground_state": {"method": "r²SCAN", "program": "dft", "energy_above_hull_meV_per_atom": 22, "magnetic_order": "none"}, "notes_on_the_results": {"notes": ["Every transition is moved up by 1.04 eV, which makes the least direct gap 5.69 eV, as in HSE06. That is also its band gap.", "The transition across r²SCAN's least direct gap, at Γ, is weak: its Kane energy 2|p|²/m is 0.01 eV, as a mean over polarisations. The first transition at that point whose mean Kane energy is 1 eV or more lies 1.20 eV higher.", "Direct absorption that is under 1 per μm, but can still matter in a thick piece, begins at the least direct gap of 5.69 eV.", "Some polarisation reaches 1 per μm at 6.25 eV, and at 6.67 eV all of them do, a spread of 0.42 eV. The first polarisation lies along b and the last nearly perpendicular to the bc plane, 90° apart.", "Up to 13 eV, the mean ε₂, smoothed by 0.1 eV, has a peak of 2.8 at 9.8 eV.", "The onsets share the error of HSE06's gap. In our tests on crystals other than halides to which it gave 4 to 6 eV, HSE06 missed 14 measured band gaps by 0.4 eV on average, nearly always too narrow, and 28 edges of absorption by as much, either way."]}, "run_times": {"this_property": ["HSE06 single point with band energies (16 atoms, 24 k-points, bands at 4 k-points): 28 s on 16 vCPUs (Intel Xeon).", "r²SCAN single point with independent-particle optics (16 atoms, 90 k-points, 110 bands, k·p interpolation between the k-points): 99 s on 4 vCPUs (Intel Xeon).", "r²SCAN single point with independent-particle optics (16 atoms, 90 k-points, 1 k-point for the optics, 42 empty bands): 51 s on 4 vCPUs (Intel Xeon).", "Together these used 17 vCPU-minutes."]}}